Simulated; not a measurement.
{"formula": "Bi2CuScS5", "space_group": "Cmc2_1", "property": "Seebeck coefficient against doping and temperature", "of": {"carriers": "electrons"}, "method": {"name": "Boltzmann equation at a constant relaxation time, on HSE06's bands with spin–orbit coupling, as our own script fitted them to its levels and r²SCAN's", "program": "The DFT code and BoltzTraP2 26.3.1", "known_error": "In our tests on 16 doped crystals with gaps under 1 eV in r²SCAN, it missed 66 measured coefficients by 20 μV/K in the median, and nine in ten by under 70."}, "notes": ["BoltzTraP2 interpolated the bands from 140 k-points that symmetry leaves distinct, and misses further points near the edges by about 3 meV.", "Each mass is that of one parabolic band with as many electrons and the same conductivity or Seebeck coefficient.", "The values without an axis are for grains of all orientations side by side.", "While one sign of carrier conducts, the coefficient depends on how the relaxation time changes with energy, and not on its length. The second set of values has scattering in proportion to the density of states, which in doped crystals missed measurements by more, nearly always falling short, and sometimes had the wrong sign.", "Doping only moves the Fermi level in the static crystal's bands, which is crude at 10²¹ per cm³. Phonon drag and polarons are left out, and whether the crystal can be so doped or so heated isn't calculated.", "The remaining notes are on the crystal's structure and ground state.", "r²SCAN puts Cu's and Ag's filled d levels too high, so such a compound's gap is typically 0.6 to 1.1 eV too narrow, and can close.", "With spin–orbit coupling a gap in r²SCAN is usually too narrow, so it needn't be nearer the real one than the gap without."], "structure": {"cell": {"a": 3.858, "b": 18.015, "c": 11.898}, "sites": [["Bi", "4a", 0, 0.092, 0], ["Bi", "4a", 0, 0.1474, 0.4049], ["Cu", "4a", 0, 0.4264, 0.1854], ["Sc", "4a", 0, 0.1989, 0.7363], ["S", "4a", 0, 0.0593, 0.7858], ["S", "4a", 0, 0.2911, 0.389], ["S", "4a", 0, 0.3099, 0.0961], ["S", "4a", 0, 0.3462, 0.7497], ["S", "4a", 0, 0.4934, 0.0234]], "relaxed_in": "r²SCAN", "starting_structure": "a calculated one from the Alexandria database"}, "values": {"net_doping_per_cm3": [1e+18, 1e+19, 1e+20, 1e+21], "seebeck_coefficient_microvolt_per_K": {"300 K": [-434, -243, -122, -41], "600 K": [-577, -382, -211, -73], "900 K": [-649, -454, -265, -96]}, "seebeck_coefficient_with_scattering_by_density_of_states_microvolt_per_K": {"300 K": [-375, -180, -19, -6], "600 K": [-466, -269, -93, -21], "900 K": [-537, -341, -155, -34]}, "seebeck_coefficient_by_axis_microvolt_per_K": {"a": {"300 K": [-443, -252, -125, -43], "600 K": [-585, -390, -217, -78], "900 K": [-654, -461, -271, -101]}, "b": {"300 K": [-432, -242, -124, -45], "600 K": [-582, -388, -218, -77], "900 K": [-657, -460, -271, -98]}, "c": {"300 K": [-419, -230, -112, -26], "600 K": [-554, -360, -190, -52], "900 K": [-624, -428, -240, -74]}}, "conductivity_over_relaxation_time_1e18_per_ohm_m_s": {"300 K": [0.044, 0.44, 4.0, 27], "600 K": [0.037, 0.37, 3.5, 24], "900 K": [0.03, 0.3, 2.8, 21]}, "conductivity_over_relaxation_time_by_axis_1e18_per_ohm_m_s": {"a": {"300 K": [0.058, 0.59, 5.7, 40], "600 K": [0.053, 0.53, 5.0, 36], "900 K": [0.044, 0.44, 4.2, 32]}, "b": {"300 K": [0.039, 0.39, 3.5, 27], "600 K": [0.034, 0.33, 3.1, 23], "900 K": [0.028, 0.28, 2.7, 20]}, "c": {"300 K": [0.035, 0.34, 2.7, 13], "600 K": [0.026, 0.25, 2.2, 12], "900 K": [0.018, 0.18, 1.7, 9.9]}}, "undoped_seebeck_coefficient_microvolt_per_K": {"900 K": -298}, "undoped_seebeck_coefficient_with_scattering_by_density_of_states_microvolt_per_K": {"900 K": -572}, "undoped_seebeck_coefficient_by_axis_microvolt_per_K": {"a": {"900 K": -73}, "b": {"900 K": -878}, "c": {"900 K": -348}}, "undoped_conductivity_over_relaxation_time_1e18_per_ohm_m_s": {"900 K": 0.0021}, "undoped_conductivity_over_relaxation_time_by_axis_1e18_per_ohm_m_s": {"a": {"900 K": 0.0037}, "b": {"900 K": 0.0013}, "c": {"900 K": 0.0012}}, "undoped_carriers_of_each_sign_per_cm3": {"900 K": 4.7e+16}, "fermi_level_above_the_conduction_band_bottom_eV": {"300 K": [-0.07, 0.0, 0.1, 0.28], "600 K": [-0.2, -0.08, 0.06, 0.26], "900 K": [-0.38, -0.2, -0.01, 0.24]}, "conductivity_mass_in_electron_masses": {"300 K": [0.64, 0.65, 0.7, 1.1], "600 K": [0.75, 0.76, 0.82, 1.2], "900 K": [0.94, 0.94, 0.99, 1.4]}, "seebeck_mass_in_electron_masses": {"300 K": [0.63, 0.64, 0.99, 1.4], "600 K": [0.96, 0.98, 1.1, 1.3], "900 K": [1.1, 1.1, 1.2, 1.1]}, "highest_power_factor_over_relaxation_time_1e10_W_per_m_K2_s": {"300 K": 8.4, "600 K": 20, "900 K": 26}, "doping_at_that_power_factor_per_cm3": {"300 K": 3e+20, "600 K": 3e+20, "900 K": 4e+20}, "seebeck_coefficient_at_that_power_factor_microvolt_per_K": {"300 K": -91, "600 K": -140, "900 K": -168}, "with_a_coefficient_of_at_least_100_microvolt_per_K": {"highest_power_factor_over_relaxation_time_1e10_W_per_m_K2_s": {"300 K": 8.1}, "doping_at_that_power_factor_per_cm3": {"300 K": 2e+20}, "seebeck_coefficient_at_that_power_factor_microvolt_per_K": {"300 K": -101}}, "gap_of_these_bands_eV": 1.32}, "ground_state": {"method": "r²SCAN", "program": "dft", "energy_above_hull_meV_per_atom": 21, "magnetic_order": "none"}, "notes_on_the_results": {"notes": ["The bands are r²SCAN's, corrected by a fit to HSE06's own levels at 48 k-points. Near the edges the fit misses a point that is left out of it by about 11 meV, on average.", "The bands have a gap of 1.32 eV, against a gap of 0.75 eV in r²SCAN with spin–orbit coupling.", "Within 0.3 eV of their bottom, the conduction bands have minima at Γ (one valley), at a point near k = (0.36, 0.99, 0.44) (2 valleys, 0.12 eV higher), at a point near k = (0.08, 1, 0) (2 valleys, in one spin–orbit branch, 0.14 eV higher) and at the zone-boundary point k = (0, 0, 0.5) (one valley, in one spin–orbit branch, 0.24 eV higher). Here k is in the reciprocal axes of the conventional cell. Near the valence band's top the fit misses one of HSE06's own levels by 73 meV. Valleys with a barrier of under 15 meV between them count as one. Where the coupling parts the spins, a valley that is named for a point may lie beside it.", "The undoped values hang on the gap, and the coefficient above all on the assumption that electrons and holes have the same relaxation time. At 900 K they hold only for a perfect crystal, since a real one's defects can outnumber so few carriers. At 300 and 600 K the gap is too wide for the sums to give them.", "The highest power factor is sought among the dopings of 10¹⁷ to 10²¹ per cm³ that give the coefficient the carriers' own sign, and leave the Fermi level within 0.5 eV of the gap. At 300 K its coefficient is under 100 μV/K in size, so the carriers' own conduction of heat would leave a poor thermoelectric."]}, "run_times": {"this_property": ["r²SCAN+SOC single point with band energies, 6 runs (18 atoms, 24 k-points): from 12 s (bands at 6 k-points) to 93 s (bands at 50 k-points) on 16 vCPUs, summing to 4.4 min.", "Gaussian-process model of a hybrid's correction to the bands, 4 runs: 1 to 2 s each on 4 vCPUs (AMD EPYC), summing to 5 s.", "HSE06+SOC single point with band energies, 4 runs (18 atoms, 10 k-points, light settings): from 3.8 min (bands at 9 k-points) to 4.0 min (bands at 12 k-points) on 32 vCPUs (Intel Xeon), summing to 16 min.", "BoltzTraP2, band interpolation and Boltzmann transport (18 atoms, 26 bands, 140 irreducible k-points): 4 s on 4 vCPUs (AMD EPYC).", "BoltzTraP2, band interpolation and search for valleys (18 atoms, 26 bands, 140 irreducible k-points): 2 s on 4 vCPUs (AMD EPYC).", "Together these used 9.5 vCPU-hours."]}}